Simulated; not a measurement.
{"title": "Ge₂H₅* → GeH* + GeH₄(g), at two bonded surface atoms (Ge–Ge₂H₅ and Ge–H) on otherwise H-covered Si(110)", "sort": "elimination from an adsorbed fragment", "process": "epitaxy on Si from the vapour, or its doping, pretreatment or contamination", "equation": "Ge₂H₅* → GeH* + GeH₄(g)", "surface": "H-covered Si(110): unreconstructed. Each dangling bond bears H, except at the reacting site. The site is two bonded surface atoms (Ge and Ge), of which the first bears Ge₂H₅ and the second H. In the equation, * marks a group on the surface.", "series": [{"series": "elimination from an adsorbed fragment, as the reaction changes (crystal: Si; face: (110); cover of the other sites: H; site: two bonded surface atoms; site's atoms: Ge and Ge)", "what_changes": "the reaction", "here": "Ge₂H₅* → GeH* + GeH₄(g), at two bonded surface atoms (Ge–Ge₂H₅ and Ge–H)"}, {"series": "elimination from an adsorbed fragment, as the face changes (reaction: Ge₂H₅* → GeH* + GeH₄(g); crystal: Si; cover of the other sites: H; site's atoms: Ge and Ge)", "what_changes": "the face", "here": "(110), at two bonded surface atoms (Ge–Ge₂H₅ and Ge–H)"}, {"series": "elimination from an adsorbed fragment, as the site's atoms change (reaction: Ge₂H₅* → GeH* + GeH₄(g); crystal: Si; face: (110); cover of the other sites: H; site: two bonded surface atoms)", "what_changes": "the site's atoms", "here": "at two bonded surface atoms (Ge–Ge₂H₅ and Ge–H)"}], "method": {"slab": "The slab has 5 atomic layers, and was built at the bulk's r²SCAN+rVV10 lattice constants. Its lowest layer is held, as is the underside's ending of H. The top's reconstruction and cover were chosen, and weren't tested against others. For this record DFT relaxed all but the 24 held atoms of the slab's 90 (Ge₄Si₅₈H₂₈), in a periodic cell of 11.53 by 10.87 Å at 90° (1.25 nm²) that is 27.5 Å high.", "dft": "Plane-wave PAW DFT in our DFT code, with a cutoff of 510 eV (around which the plane waves fade out), a 2×2 mesh of k-points shifted from Γ by 0.5 and 0.5 of a step, Gaussian smearing of 0.02 eV and a dipole correction. Each gas is one molecule in a box, at the same cutoff. Structures were converged on r²SCAN+rVV10's own forces, to 0.03 eV/Å unless a doubt says otherwise, by our optimiser, in which a learned potential only chooses the next point. Each energy is then a single point with a search for lower electronic states, magnetic ones included. The values in HSE06-D3(BJ), rev-vdW-DF2, RPBE and ωB97M-V are such single points on r²SCAN+rVV10's structures, and not those methods' own minima or saddles. RPBE has no dispersion term, so can put a state that dispersion binds, as it does a large adsorbed molecule, far too high.", "search": "Paths were searched with the potential PET-MAD (PET-MAD-S 1.6, learned from r²SCAN without spin), with D3(BJ) added. From 1 choice of reacting atoms it relaxed 112 poses with the bonds half made, tried to climb from 16 of them to saddles, and drove the bonds from 10 other starts, and found 22 paths, repeats included. 4 of the lowest paths were then tried in DFT. The record gives one that runs downhill from the gas if there is one, and otherwise the lowest, preferring those without side reactions. Each saddle has a negative curvature in DFT, and was followed down on both sides. A lower path, or another reaction altogether, may exist.", "clusters": "A value “on a cluster” is the slab's in ωB97M-V, plus the named method's less ωB97M-V's on H8Ge3, which is cut from each structure around the reacting atoms, with H on its 3 cut bonds. A gas is its own cluster. Those runs are our DFT code's, all-electron and scalar-relativistic, with the functionals in x2c-TZVPPall with added diffuse functions, and with no counterpoise correction. CCSD(T) is on restricted Hartree–Fock orbitals, with a frozen core and frozen natural orbitals, in x2c-TZVPPall, and MP2 adds the step to x2c-QZVPPall with diffuse functions, without extrapolating. Whatever the cluster leaves out, such as most of a molecule's binding by dispersion, stays the hybrid's. As a test of the cut, the change from r²SCAN+rVV10 to ωB97M-V in the reaction energy differs by 0.26 eV between cluster and slab, or 16% of that value.", "zero_point_terms": "They are harmonic, from the vibrations of 8 atoms at and around the reacting bonds, with all the others held. Each is for r²SCAN+rVV10's own states, and needn't suit a method whose value is between others.", "warnings": "The optimiser's points go through the program's interface for dynamics, which can warn of a trajectory's energy whenever the search jumps to an unrelated structure. A real change of electronic state at a given structure shows against its single point, and is then listed as a doubt."}, "known_errors": ["This sort of step hasn't been checked against measurements. Where 17 of our saddles' energies from the gas were set against experiments, mostly for small molecules on silicon and metals, r²SCAN+rVV10 was off by 0.38 eV on average (70% of their mean size), and too low in 16. On the same structures the error was 0.30 eV (55%) in rev-vdW-DF2, 0.28 eV (51%) in RPBE.", "In 94 random steps of this kind, a second search with two to four times the tries found a path more than 0.1 eV lower, or one with no barrier, in 6, where barriers averaged 1.0 eV. Six slower ones hadn't ended, and neither search can find a mechanism that wasn't among its routes.", "On our structures, mostly of non-metals, VASP's single points repeated 133 of r²SCAN+rVV10's barriers to 0.008 eV on average (1% of their mean size), and 159 reaction energies to 0.012 eV (1%). A finer k-mesh moved such values by under 0.01 eV on average (under 1%), and by 0.17 eV at most.", "Energies are electronic ones, extrapolated to no smearing, with no zero-point, thermal or entropy terms and no spin–orbit coupling. They hold for this slab and coverage, and the slab's size wasn't varied for this case."], "reacting_bonds": {"site_and_mechanism": "the group's GeH₃ leaves with one of its own H atoms", "bonds_to_form": ["Ge85–H89"], "bonds_to_break": ["Ge84–Ge85", "Ge84–H89"]}, "outcome": "One saddle was found on the path. After that the atoms had to be dragged into the product's bonding, and fell out of it when they were let go, so the path's end is no minimum. The path's end lies 0.11 eV above the saddle, so the whole step needs more than its barrier. The path's largest rise is from the surface before the step to the products apart.", "values": [{"quantity": "barrier, for a part of the step", "definition": "The energy of the saddle less that of the surface before the step.", "eV": {"r²SCAN+rVV10": 1.42, "CCSD(T) on a cluster": 1.57, "HSE06-D3(BJ)": 1.45, "rev-vdW-DF2": 1.26, "RPBE": 1.37, "ωB97M-V": 1.56}, "agreement": "The slab's 4 methods with dispersion span 0.30 eV, or 21% of r²SCAN+rVV10's value.", "zero_point_term_to_add_eV": {"r²SCAN+rVV10": -0.06}}, {"quantity": "largest rise", "definition": "Each method's own largest rise from one state to a later one, between the reactants and the products, among the states that it calculated. In r²SCAN+rVV10 it's from the surface before the step to the products apart.", "eV": {"r²SCAN+rVV10": 1.62, "CCSD(T) on a cluster": 1.71, "HSE06-D3(BJ)": 1.64, "rev-vdW-DF2": 1.32, "RPBE": 1.37, "ωB97M-V": 1.64}, "agreement": "The slab's 4 methods with dispersion span 0.32 eV, or 20% of r²SCAN+rVV10's value.", "zero_point_term_to_add_eV": {"r²SCAN+rVV10": -0.07}}, {"quantity": "reaction energy", "definition": "The energy of the products apart less that of the surface before the step. It's negative where the step releases energy. The surface after was relaxed from this path's end, and may not be in its lowest form.", "eV": {"r²SCAN+rVV10": 1.62, "CCSD(T) on a cluster": 1.71, "HSE06-D3(BJ)": 1.64, "rev-vdW-DF2": 1.32, "RPBE": 1.06, "ωB97M-V": 1.64}, "agreement": "The slab's 4 methods with dispersion agree on the sign, and span 0.32 eV, or 20% of r²SCAN+rVV10's value. RPBE, without dispersion, has the same sign as r²SCAN+rVV10.", "zero_point_term_to_add_eV": {"r²SCAN+rVV10": -0.07}}], "notes": ["Where two minima follow each other on the path, the saddle between them wasn't located. They can differ in conformation or in bonding.", "No rate is given, since the barrier or the vibrations that were calculated don't support one."], "states": {"about": "All of these are r²SCAN+rVV10's, unless a key names another method. An atom's number is its place in the cell, and a bonded neighbour is any atom within about 1.3 times the sum of the covalent radii, which at a saddle can be a mere contact. Energies count from the surface before the step, with any arriving gas far away. An imaginary wavenumber is from DFT's curvature along a direction that the optimiser's model gave, so its size is a lower limit. Stiff vibrations are the harmonic ones above 1300 cm⁻¹, of the atoms around the reacting bonds alone. Bader's charges are left out where their basins were doubtful, and on a slab with covalent bonds between like atoms, where their signs can mislead. Löwdin's are on another scale, and are too positive by the electrons that their orbitals miss, as their mean shows. A slab's gap and edges are those of the whole thin slab at its k-points, surface states and underside included, so they aren't the material's own. Those points omit Γ, so they can overstate even the slab's gap, and serve only to compare states. Where a molecule has no bound empty level, its LUMO is a state of its box. The dipole is the whole cell's, and is positive where its positive end is on top.", "in_order": [{"state": "the surface before the step", "is": "a minimum", "energy_eV": 0.0, "lengths_Å": {"Ge85–H89": 3.27, "Ge84–Ge85": 2.41, "Ge84–H89": 1.53}, "stiff_vibrations_per_cm": [2099, 2126, 2128, 2141, 2146], "bonded_neighbours_Å": {"Ge84": "H89 1.53, H90 1.53, Ge85 2.41, Ge5 2.43", "Ge85": "H87 1.52, H88 1.53, H86 1.53, Ge84 2.41", "H89": "Ge84 1.53"}, "loewdin_charges_e": {"Ge84": 0.17, "Ge85": 0.27, "H89": -0.03, "mean of all atoms": 0.04}, "gap_eV": {"r²SCAN+rVV10": 2.04, "HSE06-D3(BJ)": 2.47}, "band_edges_from_the_vacuum_eV": {"r²SCAN+rVV10": {"highest_filled": -5.27, "lowest_empty": -3.24}, "HSE06-D3(BJ)": {"highest_filled": -5.51, "lowest_empty": -3.04}}, "dipole_e_Å": 0.0}, {"state": "the path's start", "is": "a minimum", "energy_eV": 0.0, "lengths_Å": {"Ge85–H89": 3.26, "Ge84–Ge85": 2.41, "Ge84–H89": 1.53}}, {"state": "the saddle", "is": "a saddle", "energy_eV": 1.42, "lengths_Å": {"Ge85–H89": 2.0, "Ge84–Ge85": 2.71, "Ge84–H89": 1.59}, "angles_deg": {"Ge84–Ge85–H89": 35, "Ge84–H89–Ge85": 98}, "imaginary_wavenumber_per_cm": 430, "stiff_vibrations_per_cm": [1871, 1979, 2096, 2134, 2143], "bonded_neighbours_Å": {"Ge84": "H90 1.56, H89 1.59, Ge5 2.48, Ge85 2.71", "Ge85": "H86 1.53, H88 1.53, H87 1.53, Ge84 2.71", "H89": "Ge84 1.59"}, "loewdin_charges_e": {"Ge84": 0.01, "Ge85": 0.4, "H89": 0.01, "mean of all atoms": 0.04}, "gap_eV": {"r²SCAN+rVV10": 2.0, "HSE06-D3(BJ)": 2.43}, "dipole_e_Å": 0.06}, {"state": "intermediate 1", "is": "a minimum", "energy_eV": 1.22, "lengths_Å": {"Ge85–H89": 1.6, "Ge84–Ge85": 3.16, "Ge84–H89": 1.86}}, {"state": "the path's end", "is": "no minimum, but the point to which the atoms were dragged", "energy_eV": 1.54, "lengths_Å": {"Ge85–H89": 1.52, "Ge84–Ge85": 4.71, "Ge84–H89": 3.4}}, {"state": "the surface after the step", "is": "a minimum", "stiff_vibrations_per_cm": [1881], "bonded_neighbours_Å": {"Ge84": "H90 1.59, Ge5 2.55"}, "loewdin_charges_e": {"Ge84": 0.1, "mean of all atoms": 0.04}, "gap_eV": {"r²SCAN+rVV10": 1.69, "HSE06-D3(BJ)": 2.17}, "band_edges_from_the_vacuum_eV": {"r²SCAN+rVV10": {"highest_filled": -5.27, "lowest_empty": -3.58}, "HSE06-D3(BJ)": {"highest_filled": -5.48, "lowest_empty": -3.31}}, "dipole_e_Å": -0.02}, {"state": "the leaving gas", "is": "a molecule of GeH₄", "lengths_Å": {"Ge85–H89": 1.52}, "stiff_vibrations_per_cm": [2163, 2174, 2174, 2175], "bonded_neighbours_Å": {"Ge85": "H87 1.52, H88 1.52, H89 1.52, H86 1.52", "H89": "Ge85 1.52"}, "loewdin_charges_e": {"Ge85": 0.39, "H89": -0.04, "mean of all atoms": 0.04}, "homo_lumo_gap_eV": {"r²SCAN+rVV10": 8.5, "HSE06-D3(BJ)": 8.66}}]}, "structures": {"about": "Positions in Å of the reacting groups and the atoms that hold them, with the vacuum along +z. The slab is periodic in its plane, so two bonded atoms may be printed a cell apart. The minima and saddles are r²SCAN+rVV10's.", "the path's start": "Ge5 5.79 2.73 14.96; Ge84 5.62 3.67 17.20; Ge85 6.73 2.16 18.71; H86 6.50 2.59 20.15; H87 6.18 0.74 18.52; H88 8.23 2.15 18.43; H89 6.18 5.08 17.36; H90 4.13 3.72 17.56", "the saddle": "Ge5 5.81 2.70 15.00; Ge84 5.58 4.12 17.02; Ge85 6.44 1.92 18.34; H86 6.04 2.11 19.80; H87 5.70 0.72 17.74; H88 7.95 1.68 18.25; H89 6.79 3.86 18.02; H90 4.44 3.42 17.84", "the surface after the step": "Ge5 5.71 2.89 15.03; Ge84 5.30 4.55 16.92; H90 3.95 3.78 17.25"}, "run_times": ["relaxations with the learned potential PET-MAD and D3(BJ) (90 atoms): 27 s on 8 vCPUs (Intel Xeon).", "search for the step's paths with the learned potential PET-MAD and D3(BJ) (90 atoms): 1,296 s on 16 vCPUs (Intel Xeon).", "r²SCAN+rVV10 relaxation in our DFT code, with the learned potential PET-MAD choosing the steps, 2 runs (85 to 90 atoms): 39 to 132 s each on 16 vCPUs (AMD EPYC, Intel Xeon).", "r²SCAN+rVV10 single point in our DFT code, with a search for lower electronic states, 7 runs (85 to 90 atoms): 54 to 2,436 s each on 16 vCPUs (AMD EPYC, Intel Xeon).", "r²SCAN+rVV10 search for saddles and their ends in our DFT code, with the learned potential PET-MAD choosing the steps (90 atoms): 766 s on 16 vCPUs (AMD EPYC).", "r²SCAN+rVV10 relaxation of a molecule in our DFT code, with the learned potential PET-MAD choosing the steps (5 atoms): 24 s on 8 vCPUs (Intel Xeon).", "r²SCAN+rVV10 single point of a molecule in our DFT code, with a search for lower electronic states (5 atoms): 33 s on 8 vCPUs (Intel Xeon).", "rev-vdW-DF2 single point of a molecule in our DFT code, with a search for lower electronic states (5 atoms): 21 s on 8 vCPUs (Intel Xeon).", "RPBE single point of a molecule in our DFT code, with a search for lower electronic states (5 atoms): 10 s on 8 vCPUs (Intel Xeon).", "HSE06-D3(BJ) single point of a molecule in our DFT code, with a search for lower electronic states (5 atoms): 22 s on 8 vCPUs (Intel Xeon).", "ωB97M-V single point of a molecule in our DFT code, with a search for lower electronic states (5 atoms): 65 s on 8 vCPUs (Intel Xeon).", "rev-vdW-DF2 single point in our DFT code, with a search for lower electronic states (90 atoms): 88 s on 16 vCPUs (Intel Xeon).", "RPBE single point in our DFT code, with a search for lower electronic states (90 atoms): 53 s on 16 vCPUs (Intel Xeon).", "HSE06-D3(BJ) single point in our DFT code, with a search for lower electronic states (90 atoms): 849 s on 16 vCPUs (Intel Xeon).", "ωB97M-V single point in our DFT code, with a search for lower electronic states (90 atoms): 3,261 s on 16 vCPUs (Intel Xeon).", "rev-vdW-DF2 single points on 2 structures in our DFT code, with a search for lower electronic states (90 atoms): 82 s on 16 vCPUs (AMD EPYC).", "RPBE single points on 2 structures in our DFT code, with a search for lower electronic states (90 atoms): 132 s on 16 vCPUs (Intel Xeon).", "HSE06-D3(BJ) single points on 2 structures in our DFT code, with a search for lower electronic states (90 atoms): 961 s on 16 vCPUs (Intel Xeon 6975P-C).", "ωB97M-V single points on 2 structures in our DFT code, with a search for lower electronic states (90 atoms): 4,624 s on 16 vCPUs (Intel Xeon).", "r²SCAN+rVV10 force constants by finite differences in our DFT code, 3 runs (85 to 90 atoms): 218 to 1,016 s each on 16 vCPUs (Intel Xeon, Intel Xeon 6975P-C).", "r²SCAN+rVV10 force constants by finite differences in our DFT code (5 atoms): 109 s on 8 vCPUs (Intel Xeon).", "single points of a molecule or a capped cluster in HSE06-D3(BJ), ωB97M-V, r²SCAN+rVV10, in a triple-zeta basis, in our DFT code, 4 runs (5 to 11 atoms): 5 to 13 s each on 8 vCPUs (AMD EPYC, AMD EPYC 9755).", "CCSD(T) of a molecule or a capped cluster in a triple-zeta basis, with MP2 in a quadruple-zeta one, in our DFT code, 4 runs (5 to 11 atoms): 7 to 61 s each on 8 vCPUs (AMD EPYC, AMD EPYC 9755)."]}